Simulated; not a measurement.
{"formula": "AgI3O8", "space_group": "Pnc2", "property": "point defect", "of": {"defect": "F on O's site", "site": ["O", "4c", 0.079, 0.2454, 0.4124]}, "method": {"name": "DD-RSH-CAM supercell at one k-point, with the atoms held where r²SCAN left them after a search in PBEsol, and corrected for its size", "program": "VASP 6.6.1, with our DFT code for the band gap and the permittivities, and pydefect 0.10.1 for the correction", "known_error": "Seventeen donors' levels were 0.19 eV from measured ones on average, but the six deeper than 0.1 eV were 0.4 off and the worst 1.7."}, "notes": ["VASP then ran DD-RSH-CAM on four of the defect's structures and on the perfect cell, with the atoms held. Those are the states that were stable in r²SCAN or might become so, and the hybrid hasn't tested any other charge. The valence-band top is the perfect cell's highest level, moved by r²SCAN's step from its k-point to the true top, and the gap of 5.3 eV is DD-RSH-CAM's by our DFT code. These values leave out spin–orbit coupling, which narrows the ground state's gap by 0.22 eV. DD-RSH-CAM's share of exact exchange falls from 100% at short range to 24% at long range, which is the inverse of the crystal's electronic permittivity, and is half way between at 0.4 Å.", "Only the nearest neighbours are listed, so longer bonds may be left out.", "In our tests on nine oxides of Zn, Cd or main-group metals, DD-RSH-CAM's gap was always wider than the measured one, by 0.7 eV on average. So this gap may be too wide, and levels may lie nearer one edge or both than is given.", "The remaining notes are on the crystal's structure and ground state.", "r²SCAN puts Cu's and Ag's filled d levels too high, so such a compound's gap is typically 0.8 to 1.5 eV too narrow, and can close.", "With spin–orbit coupling a gap in r²SCAN is usually too narrow, so it needn't be nearer the real one than the gap without."], "caution": "Some of these results are doubtful; see the notes after them.", "structure": {"cell": {"a": 8.19, "b": 8.168, "c": 11.74}, "sites": [["Ag", "2a", 0, 0, 0], ["Ag", "2b", 0.5, 0, 0.028], ["I", "2a", 0, 0, 0.5731], ["I", "2b", 0.5, 0, 0.4507], ["I", "4c", 0.2542, 0.2192, 0.8221], ["I", "4c", 0.2717, 0.7445, 0.705], ["O", "4c", 0.0526, 0.1655, 0.67], ["O", "4c", 0.079, 0.2454, 0.4124], ["O", "4c", 0.2348, 0.5689, 0.6152], ["O", "4c", 0.2336, 0.5903, 0.0877], ["O", "4c", 0.2755, 0.0031, 0.8461], ["O", "4c", 0.3331, 0.5445, 0.8531], ["O", "4c", 0.4188, 0.2387, 0.4379], ["O", "4c", 0.4876, 0.7382, 0.1822]], "relaxed_in": "r²SCAN", "starting_structure": "a measured one from the Crystallography Open Database"}, "values": {"host_band_gap_eV": 5.27, "stable_charges": [1, -1], "transition_levels": [{"charges": "+1/-1", "above_valence_band_eV": 3.14, "below_conduction_band_eV": 2.12}]}, "ground_state": {"method": "r²SCAN", "program": "our DFT code", "energy_above_hull_meV_per_atom": 0, "magnetic_order": "none"}, "notes_on_the_results": {"notes": ["Charges from +1 to −1 were calculated, in a supercell of 96 atoms whose images lie 11.6 Å apart. There, at one mean-value k-point, away from Γ, VASP relaxed twelve defect structures with PBEsol, and then, with r²SCAN, the best at each charge that the defect held. A relaxation stops, often at its first step in the second functional, once it is predicted to gain under 4 meV more in the first or 8 meV in the second, and that gain is counted. One that runs out of steps may have up to 50 meV left. The size correction (after Kumagai and Oba) uses a static permittivity of 8 to 22 by axis. Of three sites it is on the one that is lowest at a charge of +1, by 0.30 and 0.35 eV in PBEsol. Its other charges were started only there, and on another site its levels may differ. Of the eight sites that O has, only three were calculated.", "As the Fermi level rises through the gap, the defect's charge goes from +1 to −1. (+1/−1) lies 3.14 eV above the valence-band top and 2.12 eV below the conduction-band bottom. It takes more than one electron at once (negative U), and there the charge 0 lies 0.74 eV higher.", "Counting from the valence-band top, the study from r²SCAN's energies, in HSE06's gap of 3.7 eV, has (+1/−1) at 1.91 eV. That puts (+1/−1) 1.82 eV below HSE06's conduction-band bottom.", "At a charge of +1, it has 1 I at 1.98 Å, where O had 1 I at 1.81 Å. At a charge of −1, it has 1 I at 2.13 Å, 1 Ag at 2.40 Å and 1 O at 2.59 Å, where O had 1 I at 1.81 Å and 1 Ag at 2.41 Å (of which 1 I is now 3.02 Å away), and lies 0.9 Å off the site.", "At a charge of +1, DD-RSH-CAM leaves a force of 1.1 eV/Å, net of any in the perfect cell, on an atom, so that state might gain up to some tenths of an eV by relaxing.", "The remaining notes are on the crystal's structure and ground state.", "The ground state's band edges weren't searched for again with spin–orbit coupling, so its gap with that may be too wide."]}, "run_times": {"this_property": ["Our DFT code, r²SCAN DFPT permittivity and Born charges with their ground state (48 atoms, 24 k-points, further k-points of its own for the field's response): 69 s on 16 vCPUs (AMD EPYC).", "Our DFT code, RPA@r²SCAN dielectric matrix at one q-point with its ground state (48 atoms, 1 k-point, 3,276 empty bands, 100 eV screening cutoff): 2.0 min on 16 vCPUs (AMD EPYC).", "Our DFT code, DD-RSH-CAM single point (48 atoms, 18 k-points): 8.6 min on 32 vCPUs (AMD EPYC).", "Our DFT code, DD-RSH-CAM's screened stand-in single point with band energies (48 atoms, 18 k-points, bands at 2 k-points): 22 min on 32 vCPUs (Intel Xeon).", "Our DFT code, r²SCAN single point (48 atoms, 18 k-points): 40 s on 4 vCPUs (AMD EPYC).", "Our DFT code, HSE06 single point with band energies (48 atoms, 18 k-points, bands at 2 k-points): 9.1 min on 32 vCPUs (AMD EPYC).", "Our DFT code, r²SCAN single point with band energies (48 atoms, 24 k-points, bands at 4 k-points): 23 s on 16 vCPUs (AMD EPYC).", "Our DFT code, r²SCAN DFPT Γ-point phonons, permittivity and Born charges with their ground state (48 atoms, 24 k-points, further k-points of its own for the field's response): 8.5 min on 16 vCPUs (AMD EPYC).", "pydefect, finite-size charge corrections, 17 runs: 2 to 3 s each on 4 vCPUs, summing to 42 s.", "Its runs, timed or not, include those on the perfect crystal, and the semilocal search for the defect's structures."]}}